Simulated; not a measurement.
{"formula": "Gd5Rh3", "space_group": "P6_3/mcm", "property": "Bader charges", "method": {"name": "r²SCAN, with Bader's analysis of the density", "program": "our DFT code", "known_error": "In our tests on over 100 crystals, our DFT code's and VASP's mean charges of an element differed by 0.01 e in the median, and by about 0.3 e at most, in perchlorates, where our DFT code's match a calculation with all the electrons."}, "notes": ["Sites are numbered by element in the order of the structure's list, and are given only where an element's atoms differ by 0.05 e or more.", "A Bader charge is not an oxidation state: in a salt it's usually smaller, and in an alloy it also counts how the atoms share the space.", "Our own script averages the atoms' charges, and gives any maximum of the density on a bond between two like atoms of a non-metal or metalloid to those atoms.", "Electrons between the atoms, as in an electride, count as an atom's unless the density has a maximum there.", "The remaining notes are on the crystal's structure and ground state.", "r²SCAN can choose the wrong magnetic order in a metal."], "caution": "The crystal's structure or ground state is in some doubt; see the notes after the results.", "values": {"mean_charges_e": {"Gd": 1.2, "Rh": -2.0}, "charges_of_unlike_sites_e": {"Gd1": 1.25, "Gd2": 1.17}, "mean_basin_volumes_Å3": {"Gd": 20.3, "Rh": 29.7}}, "structure": {"cell": {"a": 8.283, "c": 6.416}, "sites": [["Gd", "4d", "1/3", "2/3", 0], ["Gd", "6g", 0.2536, 0, 0.25], ["Rh", "6g", 0.6063, 0, 0.25]], "relaxed_in": "r²SCAN", "starting_structure": "a calculated one from the Open Quantum Materials Database"}, "ground_state": {"method": "r²SCAN", "program": "our DFT code", "energy_above_hull_meV_per_atom": 20, "magnetic_order": "ferromagnetic", "kind_of_order_is_decided_in_this_method": false}, "notes_on_the_results": {"notes": ["The remaining notes are on the crystal's structure and ground state.", "The magnetic order is undecided, since the lowest states are too close to rank with confidence."]}, "run_times": {"this_property": ["Our DFT code, r²SCAN single point with Bader charges (16 atoms, 288 k-points, spin-polarised): 1.8 min on 16 vCPUs (AMD EPYC)."]}}